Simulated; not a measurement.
{"formula": "Nb2Pd9Sb", "space_group": "P4/mmm", "property": "electric field gradients and quadrupole couplings", "method": {"name": "r²SCAN", "program": "our DFT code", "known_error": "In our tests on 74 crystals, 83 quadrupole couplings of various elements lay typically 10% from the measured ones, and within 25% four times in five, though small ones can be far off."}, "notes": ["The gradients are for atoms at rest. Vzz is the tensor's principal value of largest size. A coupling is the size of eQVzz/h, for the isotope's tabulated quadrupole moment Q (Stone, IAEA, INDC(NDS)-0833, 2021). A site's number counts its element's sites in the structure's order.", "Spin–orbit coupling is left out, which can move the gradients at and beside Sb. In our tests it moved some heavy elements' by next to nothing, and Bi's in Bi₂Se₃ by over half."], "caution": "Some of these results are doubtful; see the notes after them.", "values": {"sites": {"Nb": {"Vzz_1e21_V_per_m2": 0.21, "asymmetry": 0.0, "isotope": "93Nb", "quadrupole_coupling_size_MHz": 1.6, "highest_NQR_line_MHz": 0.266}, "Pd1": {"Vzz_1e21_V_per_m2": -8.79, "asymmetry": 0.0, "isotope": "105Pd", "quadrupole_coupling_size_MHz": 140, "highest_NQR_line_MHz": 42.1}, "Pd2": {"Vzz_1e21_V_per_m2": -7.33, "asymmetry": 0.01, "isotope": "105Pd", "quadrupole_coupling_size_MHz": 117, "highest_NQR_line_MHz": 35.1}, "Pd3": {"Vzz_1e21_V_per_m2": -8.36, "asymmetry": 0.0, "isotope": "105Pd", "quadrupole_coupling_size_MHz": 133, "highest_NQR_line_MHz": 40.0}, "Pd4": {"Vzz_1e21_V_per_m2": -7.95, "asymmetry": 0.31, "isotope": "105Pd", "quadrupole_coupling_size_MHz": 127, "highest_NQR_line_MHz": 37.4}, "Sb": {"Vzz_1e21_V_per_m2": -1.23, "asymmetry": 0.0, "Vzz_axis": "along c", "isotope": "121Sb", "quadrupole_coupling_size_MHz": 16.2, "highest_NQR_line_MHz": 4.86}}}, "structure": {"cell": {"a": 3.958, "c": 12.036}, "sites": [["Nb", "2g", 0, 0, 0.3313], ["Pd", "1c", 0.5, 0.5, 0], ["Pd", "2e", 0, 0.5, 0.5], ["Pd", "2h", 0.5, 0.5, 0.3409], ["Pd", "4i", 0, 0.5, 0.1802], ["Sb", "1a", 0, 0, 0]], "relaxed_in": "r²SCAN", "starting_structure": "a calculated one from the Alexandria database"}, "ground_state": {"method": "r²SCAN", "program": "our DFT code", "energy_above_hull_meV_per_atom": 63, "magnetic_order": "none"}, "notes_on_the_results": {"notes": ["At Sb, a coarser mesh of k-points changes the gradient by 23%.", "By Löwdin's projections, Sb's p orbital along the axis of Vzz holds 1.21 electrons, and the two across it 1.14 each on average. These counts move charge from anions to cations, so they compare only between sites with like neighbours, and to about 0.03 electron. In our tests an imbalance of under 0.2 electron followed the gradient poorly.", "The gradient at Pd1, Pd2, Pd3 and Pd4 is what is left of large parts that cancel. In our repeats of gradients over 0.3 × 10²¹ V/m² that passed our other checks, our DFT code's and VASP's sizes differed by over a quarter at 3 of 36 sites of Pd and 12 of 55 of Pt.", "At Nb, Pd1, Pd2, Pd3 and Pd4, a coarser mesh of k-points may change the gradient by up to a quarter, or by 0.04 × 10²¹ V/m² where it is small."]}, "run_times": {"this_property": ["Our DFT code, r²SCAN single point with electric field gradients (12 atoms, 1,014 k-points): 15 s on 16 vCPUs (AMD EPYC).", "Our DFT code, r²SCAN single point with electric field gradients (12 atoms, 486 k-points): 56 s on 4 vCPUs (Intel Xeon).", "Our DFT code, r²SCAN single point (12 atoms, 486 k-points): 41 s on 4 vCPUs (Intel Xeon).", "Together these used 10 vCPU-minutes."]}}